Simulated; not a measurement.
{"material": "amorphous As₃₉Se₅₅S₆", "nominal_atomic_percent": {"As": 39.0, "S": 6.0, "Se": 55.0}, "how_its_cells_were_made": "A learned potential (a NEP) cooled 6 melts of about 100 atoms (starting temperature 1200 K) at 0.7 K/ps, under 0.3 GPa, and another, PET-MAD, annealed them. VASP, in r²SCAN+rVV10 without spin, then relaxed each glass's atoms and volume at 0 K. The melts were cooled under a load, which was chosen to bring six trial glasses near their measured densities. So fast a quench leaves more disorder than a real glass has, and the composition may really crystallise or unmix.", "cell": "Number 6 of 6. One cell's values scatter about the glass's.", "atoms_in_the_cell": {"As": 40, "S": 6, "Se": 56}, "structure": {"method": "A learned potential's quench, last relaxed in r²SCAN+rVV10 by our DFT code.", "cubic_cell_side_angstrom": 14.379, "positions_angstrom": {"As": [[13.94, 13.9, 10.05], [10.29, 10.79, 8.34], [12.01, 4.06, 9.74], [11.0, 1.74, 3.64], [5.51, 8.99, 7.57], [14.34, 4.98, 2.98], [6.07, 10.19, 0.81], [14.18, 1.78, 7.32], [6.91, 13.18, 13.16], [12.13, 8.46, 10.47], [3.04, 0.1, 1.61], [11.82, 9.33, 1.67], [0.01, 14.15, 13.82], [5.47, 14.02, 4.23], [3.17, 7.8, 13.86], [9.07, 5.02, 8.57], [14.11, 8.39, 4.27], [11.02, 9.74, 13.67], [3.92, 2.4, 8.74], [5.61, 4.38, 4.71], [7.54, 7.29, 10.12], [6.74, 5.39, 0.25], [8.06, 11.79, 5.46], [0.62, 3.45, 12.58], [8.72, 1.82, 11.9], [3.06, 11.19, 13.89], [7.63, 2.3, 2.9], [12.86, 7.0, 5.94], [3.06, 3.54, 0.7], [6.35, 0.26, 10.04], [11.59, 12.91, 1.8], [2.78, 10.13, 5.11], [12.4, 3.85, 0.5], [1.69, 2.1, 5.72], [10.42, 9.51, 4.81], [8.04, 7.59, 0.19], [5.0, 3.21, 11.88], [0.65, 6.74, 11.8], [11.73, 13.46, 6.15], [6.82, 7.57, 3.33]], "S": [[2.35, 8.25, 11.77], [11.1, 4.57, 7.67], [8.29, 9.53, 5.57], [8.92, 7.29, 8.32], [4.7, 12.02, 0.85], [1.33, 4.81, 14.31]], "Se": [[6.76, 14.21, 7.7], [5.72, 12.33, 11.3], [4.94, 9.34, 13.12], [11.04, 1.37, 6.02], [3.98, 0.44, 10.21], [9.69, 10.03, 2.55], [2.12, 4.5, 6.04], [0.93, 13.1, 11.88], [13.29, 4.78, 5.15], [14.12, 7.35, 9.67], [2.07, 9.48, 0.89], [12.79, 4.54, 12.59], [14.09, 13.84, 6.66], [8.74, 6.58, 2.26], [5.17, 5.49, 12.76], [3.71, 10.16, 8.61], [6.32, 2.59, 8.72], [7.34, 9.71, 10.42], [5.86, 0.83, 2.13], [5.29, 7.21, 9.25], [10.59, 13.21, 8.27], [12.18, 0.59, 11.35], [10.67, 7.13, 4.86], [5.21, 6.48, 1.81], [13.09, 11.18, 2.55], [9.5, 10.55, 10.63], [7.05, 11.8, 7.62], [12.32, 12.91, 13.86], [6.21, 11.73, 3.86], [4.27, 8.32, 5.52], [6.71, 2.16, 13.21], [3.58, 1.09, 6.71], [7.15, 2.57, 5.25], [10.04, 4.96, 10.82], [3.33, 2.02, 13.23], [1.33, 12.79, 1.01], [9.1, 0.41, 3.04], [12.81, 0.32, 2.84], [10.19, 7.43, 13.48], [9.0, 13.76, 12.03], [3.36, 11.68, 6.87], [0.81, 9.26, 6.22], [1.61, 2.0, 1.9], [7.97, 11.17, 14.1], [0.84, 1.5, 9.5], [1.66, 4.73, 10.83], [12.57, 10.32, 9.01], [4.33, 4.64, 6.75], [1.38, 6.85, 3.36], [7.06, 6.18, 5.32], [3.11, 13.61, 3.85], [11.29, 1.73, 9.5], [12.57, 5.94, 1.67], [9.93, 1.62, 13.96], [10.02, 3.81, 0.53], [13.1, 9.22, 12.6]]}}, "density": {"method": "The volume that VASP's r²SCAN+rVV10 gave after the learned potential's quench.", "known_error": "It was about 4% under the measured density in 32 chalcogenide glasses and films.", "g_per_cm3": 4.25}, "thermal_conductivity": {"method": "Calculated by the harmonic theory of Allen and Feldman, in r²SCAN+rVV10 without spin, by our plane-wave PAW DFT code. That relaxed the cell's atoms again at its volume, to 0.003 eV/Å, and found its force constants by perturbation theory, at 300 eV and Γ. They were interpolated to 4×4×4 wavevectors, with the long-ranged forces of the Born charges. A mode's diffusivity sums its couplings to the others by the heat flux, and we gave that sum's delta function a Gaussian's standard deviation of 0.39 meV, which is four spacings of the lower half of the modes. The modes have Bose–Einstein statistics, and the structure is frozen at every temperature. Anharmonicity, the long free paths of sound waves, any electrons' heat and a film's interfaces are left out.", "known_error": "It usually reads low, and it failed its check on changes. For about 35 chalcogenide glasses and films at room temperature, it gave a median of about 0.75 of the measured value, and 0.6 to 1.15 for eight in ten. Most bulk selenides read about 0.7, as did Ge₂Sb₂Te₅, the best-measured film, while one laboratory's films and two Te-rich glasses mostly read high. It followed the changes among bulk Ge–Ga–Se glasses, but among like tellurides it did worse than assuming none. Other temperatures are unchecked, and many such glasses soften or crystallise below 600 K.", "at_300_k_w_per_m_k": 0.165, "along_x_y_and_z_at_300_k_w_per_m_k": [0.182, 0.169, 0.143], "by_temperature_w_per_m_k": {"100 K": 0.146, "150 K": 0.156, "200 K": 0.161, "250 K": 0.163, "300 K": 0.165, "400 K": 0.166, "500 K": 0.167, "600 K": 0.167}}, "dielectric_response": {"method": "Perturbation theory in r²SCAN+rVV10 by our DFT code, on one shifted k-point, with the ions' part from the harmonic modes at Γ. One soft mode can dominate that part in a cell.", "known_error": "These weren't checked against measurements, and defect levels in a quenched cell's gap can inflate them. In 99 chalcogenide cells the electronic constant was a median 6% above that of a method in VASP, and the static one 9%.", "electronic_dielectric_constant": 7.99, "static_dielectric_constant": 12.1, "mean_born_charges_e": {"As": 1.71, "S": -1.61, "Se": -1.05}}, "run_times": ["r²SCAN+rVV10 relaxation, perturbation theory with a field and Allen–Feldman sums in our DFT code (102 atoms): 1,082 s on 16 vCPUs (AMD EPYC)."]}